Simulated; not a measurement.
{"formula": "MgRuO4", "space_group": "P2/c", "property": "magnetic ground state among collinear orders", "method": {"name": "r²SCAN", "program": "dft", "known_error": "On insulators without a U in our tests, it told rightly whether a magnet has a net moment or is an antiferromagnet in 124 of 135, missed measured ordered moments by 0.4 μB on average, and gave an order to 9 of 22 that really have none. Its competing phases and elements may have used one too. Put on one zero, their energies agreed within 0.13 meV per atom in nine of ten, but about one magnetic run in fifty ended in another state."}, "notes": ["The moments are spins alone, and a site's is that within a sphere whose radius is about 0.4 of its atom's shortest bond. That holds only a third to three quarters of a 4d or 5d ion's spin.", "A label such as O1 counts that element's sites, in the structure's order."], "caution": "Some of these results are doubtful; see the notes after them.", "values": {"magnetic_order": "antiferromagnetic", "kind_of_order_is_decided_in_this_method": true, "net_moment_μB_per_formula_unit": 0.0, "site_moments_μB": {"Ru": [0.82, -0.82], "O1": [0.17, -0.17, 0.07, -0.07], "O2": [0.15, -0.15, 0.05, -0.05]}, "list_of_orders": [{"order": "spins opposed in half of the Ru–Ru pairs at 3.08 Å, none at 4.60 Å, half at 5.44 Å and none at 5.55 Å", "energy_meV_per_magnetic_atom": -45}, {"order": "the ground state's order (spins opposed in half of the Ru–Ru pairs at 3.08 Å, half at 4.60 Å, all at 5.44 Å and none at 5.55 Å)", "energy_meV_per_magnetic_atom": -43}, {"order": "spins opposed in half of the Ru–Ru pairs at 3.08 Å, half at 4.60 Å, none at 5.44 Å and none at 5.55 Å", "energy_meV_per_magnetic_atom": -41}, {"order": "spins opposed in half of the Ru–Ru pairs at 3.08 Å, all at 4.60 Å, half at 5.44 Å and none at 5.55 Å", "energy_meV_per_magnetic_atom": -39}, {"order": "spins opposed in all of the Ru–Ru pairs at 3.08 Å, none at 4.60 Å, all at 5.44 Å and none at 5.55 Å", "energy_meV_per_magnetic_atom": -23}, {"order": "parallel spins", "energy_meV_per_magnetic_atom": 0}]}, "structure": {"cell": {"a": 4.637, "b": 5.502, "c": 5.048, "beta": 92.88}, "sites": [["Mg", "2e", 0, 0.1655, 0.25], ["Ru", "2f", 0.5, 0.6623, 0.25], ["O", "4g", 0.236, 0.1328, 0.6066], ["O", "4g", 0.2881, 0.3834, 0.0701]], "relaxed_in": "r²SCAN", "starting_structure": "a calculated one from the Open Quantum Materials Database"}, "ground_state": {"method": "r²SCAN", "program": "dft", "energy_above_hull_meV_per_atom": 43}, "notes_on_the_results": {"notes": ["By their coarse meshes of k-points, the list's energies can be several meV off.", "Spins are opposed in half of the Ru–Ru pairs at 3.09 Å. The spins form (102) layers 2.2 Å apart, two up and two down.", "This is the lowest state found from 15 collinear starts. The list's distances and energies, per Ru, are from rougher runs with fewer k-points, on the structure relaxed from parallel spins. With the two compared states relaxed and with the full k-points, this state lies 55 meV per Ru below parallel spins. The order that is lowest in the list ends 0.8 meV per Ru above this one. The list leaves out further states, from −38 up.", "In its magnetic order, a distortion shifts atoms by up to 0.07 Å, which is averaged out in the structure that is given. Before that averaging, Ru has 6 O at 1.79 to 2.09 Å.", "Without a U, the gap in r²SCAN of a compound with moments on an open d shell can be several times too narrow.", "The ground state leaves out spin–orbit coupling, which is strong on Ru, and can change or remove the moments, and with them the order and any gap."]}}